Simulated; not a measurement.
{"formula": "IrSi64", "space_group": "R-3m", "property": "electric field gradients and quadrupole couplings", "method": {"name": "r²SCAN", "program": "dft", "known_error": "These runs use's own PAW data, which differ from the ground state's."}, "notes": ["The gradients are for atoms at rest. Vzz is the tensor's principal value of largest size. A coupling is the size of eQVzz/h, for the isotope's tabulated quadrupole moment Q (Stone, IAEA, INDC(NDS)-0833, 2021). A site's number counts its element's sites in the structure's order.", "Spin–orbit coupling is left out, which can move the gradients at and beside Ir. In our tests it moved some heavy elements' by next to nothing, and Bi's in Bi₂Se₃ by over half."], "caution": "Some of these results are doubtful; see the notes after them.", "values": {"sites": {"Ir": {"Vzz_1e21_V_per_m2": 35.1, "asymmetry": 0.0, "Vzz_axis": "along c", "isotope": "191Ir", "quadrupole_coupling_size_MHz": 692, "highest_NQR_line_MHz": 346}, "Si1": {"Vzz_1e21_V_per_m2": 0.65, "asymmetry": 0.0}, "Si2": {"Vzz_1e21_V_per_m2": -0.45, "asymmetry": 0.0}, "Si3": {"Vzz_1e21_V_per_m2": -0.15, "asymmetry": 0.34}, "Si4": {"Vzz_1e21_V_per_m2": -0.11, "asymmetry": 0.07}, "Si5": {"Vzz_1e21_V_per_m2": 0.29, "asymmetry": 0.22}, "Si6": {"Vzz_1e21_V_per_m2": -2.52, "asymmetry": 0.84}, "Si7": {"Vzz_1e21_V_per_m2": 0.68, "asymmetry": 0.95}, "Si8": {"Vzz_1e21_V_per_m2": 0.19, "asymmetry": 0.68}, "Si9": {"Vzz_1e21_V_per_m2": 0.3, "asymmetry": 0.1}, "Si10": {"Vzz_1e21_V_per_m2": 0.19, "asymmetry": 0.44}}}, "structure": {"cell": {"a": 15.427, "c": 18.962}, "sites": [["Ir", "3a", 0, 0, 0], ["Si", "6c", 0, 0, 0.185], ["Si", "6c", 0, 0, 0.3105], ["Si", "18h", 0.083, 0.917, 0.3538], ["Si", "18h", 0.0831, 0.9169, 0.4785], ["Si", "18h", 0.0846, 0.9154, 0.8526], ["Si", "18h", 0.0873, 0.9127, 0.9761], ["Si", "18h", 0.1659, 0.8341, 0.6428], ["Si", "18h", 0.1664, 0.8336, 0.1482], ["Si", "36i", 0.0002, 0.2501, 0.6867], ["Si", "36i", 0.0006, 0.251, 0.8109]], "relaxed_in": "r²SCAN", "starting_structure": "a calculated one from the Open Quantum Materials Database"}, "ground_state": {"method": "r²SCAN", "program": "dft", "energy_above_hull_meV_per_atom": 58, "magnetic_order": "none"}, "notes_on_the_results": {"notes": ["By Löwdin's projections in the DFT code, Ir's d orbitals hold 8.41 electrons, and dxy + dx²−y² − (dxz + dyz)/2 − dz² is −0.47, with z along the axis of Vzz. These counts move charge from anions to cations, so they compare only between sites with like neighbours, and to about 0.03 electron. A positive imbalance makes Vzz more positive, but uneven p orbitals, which aren't counted, often outweigh it.", "The gradient at Ir is less sure than the known error says.", "At Si1, Si2, Si3, Si4, Si5, Si6, Si7, Si8, Si9 and Si10, a coarser mesh of k-points may change the gradient by up to a quarter, or by 0.04 × 10²¹ V/m² where it is small.", "Where the asymmetry is near 1, Vzz's sign and axis say little.", "The remaining notes are on the crystal's structure and ground state.", "The ground state's Fermi level lies about 0.1 eV below a gap of about 0.4 eV, with 1 hole between them for every 65 atoms."]}, "run_times": {"this_property": ["r²SCAN single point with electric field gradients (65 atoms, 108 k-points): 2.2 min on 4 vCPUs (Intel Xeon).", "r²SCAN single point with electric field gradients on a coarser k-mesh as a check (65 atoms, 54 k-points): 1.7 min on 4 vCPUs (Intel Xeon).", "r²SCAN single point (65 atoms, 196 k-points): 68 s on 16 vCPUs (AMD EPYC).", "Together these used 34 vCPU-minutes."]}}